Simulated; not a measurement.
{"formula": "SrIrBN", "space_group": "P4/nmm", "property": "Mössbauer parameters", "of": {"nucleus": "193Ir"}, "method": {"name": "r²SCAN", "program": "dft", "known_error": "These runs use's own PAW data, which differ from the ground state's."}, "notes": ["Spin–orbit coupling is left out, which can move the gradients at and beside Ir. In our tests it moved some heavy elements' by next to nothing, and Bi's in Bi₂Se₃ by over half."], "values": {"sites": {"Ir": {"isomer_shift_mm_per_s": 0.56, "quadrupole_splitting_mm_per_s": 2.29, "Vzz_1e21_V_per_m2": 14.9, "asymmetry": 0, "Vzz_axis": "along c"}}}, "structure": {"origin_choice": 2, "cell": {"a": 3.773, "c": 8.056}, "sites": [["Sr", "2c", 0.25, 0.25, 0.3397], ["Ir", "2a", 0.75, 0.25, 0], ["B", "2c", 0.25, 0.25, 0.8389], ["N", "2c", 0.25, 0.25, 0.6666]], "relaxed_in": "r²SCAN", "starting_structure": "a calculated one from the Alexandria database"}, "ground_state": {"method": "r²SCAN", "program": "dft", "energy_above_hull_meV_per_atom": 75, "magnetic_order": "none"}, "notes_on_the_results": {"notes": ["The parameters are for atoms at rest. Velocities are for the γ ray of 73 keV. The splitting has the sign of eQVzz, for the ground level's tabulated quadrupole moment Q of +751 mb (Stone, IAEA, INDC(NDS)-0833, 2021).", "At Ir, a coarser mesh of k-points changes the quadrupole splitting by 0.18 mm/s.", "By Löwdin's projections in the DFT code, Ir's d orbitals hold 7.93 electrons, and dxy + dx²−y² − (dxz + dyz)/2 − dz² is −0.35, with z along the axis of Vzz. These counts move charge from anions to cations, so they compare only between sites with like neighbours, and to about 0.03 electron. A positive imbalance makes Vzz more positive, but uneven p orbitals, which aren't counted, often outweigh it.", "The isomer shift is against Ir metal, from the density at the nucleus by a straight line that is fitted to the measured shifts of 7 sites. So few sites make the known error itself unsure, and five of them are complex ions, which we calculated in salts of our own choice."]}, "run_times": {"this_property": ["r²SCAN single point with electric field gradients (8 atoms, 3,388 k-points): 54 s on 4 vCPUs (Intel Xeon).", "r²SCAN single point with electric field gradients on a coarser k-mesh as a check (8 atoms, 1,620 k-points): 15 s on 4 vCPUs (Intel Xeon).", "r²SCAN single point (8 atoms, 726 k-points): 13 s on 4 vCPUs (AMD EPYC).", "Together these used 5.5 vCPU-minutes."]}}